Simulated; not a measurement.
{"formula": "ZrNiBi", "space_group": "F-43m", "property": "dilute substitutional solute", "of": {"solute": "Mn"}, "method": {"name": "r²SCAN supercell, relaxed in a fixed cell and corrected for its strain", "program": "dft", "known_error": "In pure non-magnetic metals, plain r²SCAN missed 22 measured heats of solution by 0.13 eV on average and up to 0.5, 32 changes of volume by 0.6 Å³ and up to 3.8, with transition metals' the worst, and 18 bindings with a vacancy by 0.07 eV and up to 0.2, and all three heats at saturation were 0.3 to 0.7 eV too high; no compound was checked."}, "notes": ["One atom of Mn took the place of one of Bi or Zr or Ni in a supercell of 48 atoms that repeats every 10.8 Å, and the atoms were relaxed in the fixed cell. Each of three unlike sites was calculated.", "The values leave out spin–orbit coupling.", "The remaining notes are on the crystal's structure and ground state.", "A real form can lie above another if it is made at high pressure or temperature. DFT can also misrank two forms, as r²SCAN puts rutile above anatase, and hcp Co above bcc."], "values": {"replaces": "Bi", "heat_of_solution_from_its_element_eV": -1.12, "chemical_potential_of_the_replaced_atom_for_that_heat_from_its_element_eV": -0.38, "heat_of_solution_at_saturation_eV": -0.92, "change_of_volume_Å3_per_solute_atom": -7.3, "solute_moment_μB": 1.4}, "structure": {"cell": {"a": 6.24}, "sites": [["Zr", "4a", 0, 0, 0], ["Ni", "4c", 0.25, 0.25, 0.25], ["Bi", "4b", 0.5, 0.5, 0.5]], "relaxed_in": "r²SCAN", "starting_structure": "a calculated one from the Materials Project"}, "ground_state": {"method": "r²SCAN", "program": "dft", "energy_above_hull_meV_per_atom": 88, "magnetic_order": "none"}, "notes_on_the_results": {"notes": ["Its heat of solution on Bi is −1.12 eV, counted from antiferromagnetic δ-Mn (space group Im-3m, lower in r²SCAN than its usual form), so dissolving it gives off heat. By these energies the host lies above a mixture of other phases, and so can't grow in equilibrium. The conditions that those would set stand in for its growth, with a chemical potential, counted from the element at 0 K, of −0.38 eV for Bi. The heat would be −0.47 eV on Zr and −0.32 eV on Ni. At saturation the heat on Bi is −0.92 eV, with chemical potentials, counted from the elements at 0 K, of −0.20 eV for Mn and −0.38 eV for Bi, in equilibrium with solid ZrNi₃ from the Materials Project, solid Zr₅NiBi₃ (structure by analogy), solid Zr₃Ni₄Bi₄ from OQMD and solid MnNi from the Materials Project. That heat depends on how stable solid Zr₅NiBi₃ and solid Zr₃Ni₄Bi₄ really are, for which only a predicted structure was used. With little or no cost even then, it may dissolve far beyond the dilute limit, or form a compound that isn't listed. The host lies 88 meV per atom above its competing phases of other formulas, and is taken as level with them for the chemical potentials, which is a convention: setting them by the host and some of those phases could move a heat by many times that much.", "With the Mn on Bi, relaxing moves the nearest atoms: 4 Ni by 0.16 Å outwards; 6 Zr by 0.45 Å inwards. The Mn stays on the site, and as nearest neighbours has 6 Zr at 2.67 Å and 4 Ni at 2.86 Å. By the cell's stress and the host's bulk modulus, each atom of Mn would shrink the crystal by 7.3 Å³, or 36% of a mean atom's volume. For the fixed cell's strain, 0.01 eV has been taken off its energy there. The Mn has a moment of 1.43 μB. A real solute's may fluctuate or be screened, which this calculation can't show, and its size and heat depend on it. The cell has a net moment of 0.28 μB, along the solute's.", "On Zr the Mn would change the volume by −3.5 Å³, has a moment of 4.28 μB, and has 4 Ni at 2.74 Å and 6 Bi at 3.04 Å. On Ni it would change the volume by +0.6 Å³, has a moment of 1.61 μB, and has 4 Zr at 2.67 Å and 4 Bi at 2.69 Å.", "No site between the atoms was calculated. Each cell was relaxed again after the Mn had been pushed 0.3 Å off its place, so that no symmetry could hold it. That gained no more than 0.02 eV. A lower form may still have been missed. Zero-point motion and the entropy of vibrations are left out.", "The remaining notes are on the crystal's structure and ground state.", "Another structure of this formula, one from Alexandria in space group Pmma, lies 43 meV per atom below the crystal."]}, "run_times": {"this_property": ["Choice of a supercell: 3 s on 16 vCPUs (AMD EPYC).", "r²SCAN single point, 3 runs (3 atoms, 3,456 k-points): 13 to 17 s each on 4 vCPUs (Intel Xeon), summing to 46 s.", "r²SCAN single point, 6 runs (48 atoms, spin-polarised): from 20 s (3×3×3 k-mesh) to 7.6 min (6×6×6 k-mesh) on 16 vCPUs, summing to 15 min.", "r²SCAN relaxation in a fixed cell, 12 runs (48 atoms, 3×3×3 k-mesh): from 15 s (4 steps) to 5.7 min (spin-polarised, 5 steps) on 16 vCPUs, summing to 19 min.", "Together these used 9.1 vCPU-hours.", "Its runs, timed or not, include those on the perfect crystal, but not any shared ones behind its elements' energies and its competing phases."]}}